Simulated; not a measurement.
{"fragment": "CH2", "formula": "CH2", "covered_by": "dmpd*, 2 in the cell, or 1.3 a nm²", "abbreviations": {"dmpd": "2,4-dimethylpentadienyl, C7H11"}, "face": "Ru(0001)", "about": "Part of a network of reactions for the thermal atomic layer deposition of Ru on itself. The slab was cut from the crystal at rev-vdW-DF2's lattice (a = 2.711, c = 4.276 Å), and is 6.4 Å thick, with its lowest 50% of atoms held. In rev-vdW-DF2's tests of this slab with Cl, CO and an adatom, a finer k-mesh than the energies' moved an energy of adsorption by up to 0.01 eV (0.5%), a wider cell (where the site was the same) by 0.01 eV (0.6%), and more held layers by 0.07 eV (3.3%), where the percentages are of those energies' mean size.", "method": "Plane-wave PAW DFT in our DFT code. rev-vdW-DF2 made the structures and vibrations, from starts that learned potentials proposed, and r²SCAN+rVV10, optB88-vdW and RPBE are single points on those structures. optB88-vdW is close kin to rev-vdW-DF2, so their agreement shows little. RPBE has no dispersion, so it binds large fragments too weakly, to the slab and to each other. A star marks what is adsorbed. Energies are electronic, with no zero-point energy unless they say so. PET-MAD ran with D3 dispersion. The slab is Ru100, with its lowest 50 atoms held, in a cell of 1.59 nm² by 25 Å, with a dipole correction. Its k-mesh is 2×2 shifted for structures and 3×3 shifted for energies, which are extrapolated from a Gaussian smearing of 0.2 eV. Each energy had a search for lower electronic states. rev-vdW-DF2's also tested for a magnet, and the other methods have spin only where it found one. In a bond or a structure the slab's atoms are marked (s) and the layer's (l), and z is from the slab's highest atom under the layer alone. Atoms count as bonded within 1.22 times the sum of their covalent radii plus 0.1 Å, and hollows of different stacking aren't told apart. Wavenumbers are with the slab held still, so by the reduced mass the stretch of a bond to one of its atoms is too low, by up to about half where that atom is much the lighter. The layer is held still too, so the stretch of a heavy atom's bond to one of its light atoms can be several times too low. The layer's copies are spectators, and whatever the equation names is added to them. Every structure has that same count, which stay whole on the slab but are arranged anew, and its energy is taken against the layer alone, as its own search arranged it, which needn't be the lowest way. What is added can squeeze the spectators into the rest of a small cell, which can cost more than on a wide face at this coverage. Only a metal atom that is added, bare or in a complex, may bond to spectators, and not if one of its ligands is their like. Any other bond to one counts as another species, and so as another step. Whether such a layer would form, or last at a process's temperature, isn't tested here.", "the_layer_alone_in_rev-vdW-DF2": {"copies_by_their_bonds": {"C to 1 Ru (×3); C to 3 Ru (×2); H to 1 Ru": 2}}, "known_errors": ["Against 9 binding energies of H, O and small molecules on Ru, Rh and Ir, derived from measurements, the mean absolute error was 0.33 eV (29% of the mean size) in rev-vdW-DF2, 0.49 (43%) in r²SCAN+rVV10, 0.33 (29%) in optB88-vdW and 0.29 (25%) in RPBE. In rev-vdW-DF2, all of them were too strong. RPBE's error is mostly that of NH₃ and two alkanes, which it binds too weakly or not at all. In rev-vdW-DF2, 7 differences between them of over 0.2 eV (0.61 on average) were 25% off, and 100% had the right sign. So rev-vdW-DF2 missed our pass mark (0.2 eV and 25%, with differences under 50% off and 85% right in sign). Trends between faces are barely tested. No measured case had a halogen, a precursor or a large ligand, or was on Mo or a compound.", "That check is of clean faces. Among spectators only two values were checked, water's binding among O on Ru and CO's barrier to burning among O on Rh (with 0.44 of a layer, against the measured 0.5), and the mean absolute error was 0.18 eV (20% of the mean size) in rev-vdW-DF2, 0.33 (37%) in r²SCAN+rVV10, 0.18 (21%) in optB88-vdW and 0.27 (30%) in RPBE. These are too few for a pass.", "A lower arrangement may exist. A fragment that is no step's reactant has seldom had such a start.", "Of 161 random states and tops on covered faces, a search twice as long from another seed found one lower by over 0.1 eV for 29 (18%), by 1.12 eV at most, and only a higher one for 25. It found one for 1 of the 2 that had none.", "In 14 random cases with no spin in the narrower cells, VASP's r²SCAN+rVV10 gave the saddles' heights over their two ends within 0.008 eV of this program's on average (1.0% of their mean size), and 0.04 eV at worst."], "search": "The learned potential PET-MAD relaxed 73 starts, and then 32 changes to the lowest. Some were set aside, as a spectator broke up (9 starts); it bonded to a spectator (2 starts). Another learned potential relaxed the lowest again. DFT relaxed 4 of the proposed structures.", "reaction": "CH4(g) → CH2* + H2(g)", "its_energy_eV": {"covered": {"rev-vdW-DF2": 0.43, "r²SCAN+rVV10": 0.43, "optB88-vdW": 0.5, "RPBE": 0.98, "range": "0.55 eV, 94% of their mean size (0.07 eV without RPBE)", "signs": "agree"}, "clean": {"rev-vdW-DF2": 0.4, "r²SCAN+rVV10": 0.37, "optB88-vdW": 0.51, "RPBE": 0.94}}, "rise_from_the_clean_face_eV": {"rev-vdW-DF2": 0.02, "r²SCAN+rVV10": 0.06, "optB88-vdW": 0.0, "RPBE": 0.04, "range": "0.06 eV, of values near zero (0.06 eV without RPBE)", "signs": "too near zero to tell"}, "in_rev-vdW-DF2": {"bonded": "C to 3 Ru; H to 1 Ru", "bonded_on_the_clean_face": "C to 3 Ru; H to 1 Ru", "bonds_to_the_slab_Å": {"C1–Ru(s)": [2.06, 2.07, 2.15], "H2–Ru(s)": [1.8]}, "own_bonds_Å": {"C1–H2": 1.23, "C1–H3": 1.1}, "bader_charge_e": -0.49, "bader_charges_e": {"C1": -0.52, "H2": -0.03, "H3": 0.06}, "work_function_eV": {"the_layer_alone": 3.85, "with_it": 3.77}, "wavenumbers_cm-1": "309 370 422 501 655 661 1516 1847 2940", "to_the_nearest_spectators_Å": ["H2–H(l) 2.82", "H2–H(l) 3.83"], "structure_Å": "C1 0.00 0.00 1.27; H2 1.03 -0.56 1.62; H3 -0.38 0.24 2.27; Ru(s) -1.34 -0.86 -0.05; Ru(s) 1.43 -0.82 -0.11; Ru(s) 0.06 1.58 -0.06; H(l) 0.70 -3.33 2.07; H(l) 4.78 -1.18 2.13"}, "notes": ["Some of the clean face's values are from a cell of another width."], "run_times": ["a search for a fragment's layers with the learned potential PET-MAD (244 atoms): 5,777 s on 16 vCPUs (AMD EPYC).", "anneals by molecular dynamics, and relaxations with a learned potential, and not DFT (136 atoms): 109 s on one shared H100.", "relaxations with a learned potential, and not DFT, 2 runs (136 to 139 atoms): 1 to 2 s each on one shared H100.", "rev-vdW-DF2 relaxation of a slab in our DFT code, 8 runs (136 to 139 atoms): 204 to 467 s each on 16 vCPUs (AMD EPYC, Intel Xeon).", "rev-vdW-DF2 single point on a slab in our DFT code, with a search for lower electronic states, 4 runs (136 to 139 atoms): 92 to 1,170 s each on 16 vCPUs (AMD EPYC, Intel Xeon).", "a search for a fragment's poses with the learned potential PET-MAD (103 atoms): 221 s on 16 vCPUs (Intel Xeon).", "a search for a fragment's poses among spectators with the learned potential PET-MAD (139 atoms): 641 s on 16 vCPUs (Intel Xeon).", "r²SCAN+rVV10 single point on a slab in our DFT code, with a search for lower electronic states, 2 runs (136 to 139 atoms): 489 to 571 s each on 16 vCPUs (AMD EPYC, Intel Xeon).", "optB88-vdW single point on a slab in our DFT code, with a search for lower electronic states, 2 runs (136 to 139 atoms): 145 to 246 s each on 16 vCPUs (AMD EPYC, Intel Xeon).", "RPBE single point on a slab in our DFT code, with a search for lower electronic states, 2 runs (136 to 139 atoms): 117 to 213 s each on 16 vCPUs (AMD EPYC, Intel Xeon).", "rev-vdW-DF2 force constants of an adsorbate by finite differences in our DFT code (139 atoms): 1,570 s on 16 vCPUs (Intel Xeon)."]}